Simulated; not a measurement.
{"formula": "CrPoBr", "space_group": "P3m1", "property": "refractive index and optical absorption", "method": {"name": "r²SCAN+rVV10 by independent particles, moved to HSE06's gap, without excitons, local fields, phonons or spin–orbit coupling", "program": "dft", "known_error": "In our test on PbTe, whose gap spin–orbit coupling nearly closes, this method falsely made it a solar cell of 28% efficiency."}, "notes": ["Spin–orbit coupling, which is left out, may change the gap and this spectrum.", "HSE06 can hold up moments and open a false gap in a compound that is really a metal, as many with one d electron or a mixed valence are.", "The onsets share the error of HSE06's gap. In our tests on 44 magnetic insulators of 3d metals, HSE06 missed the measured gap, mostly an edge of absorption, by 0.7 eV on average, and was usually too wide.", "Coordinates of k are in the reciprocal axes of the conventional cell.", "The remaining notes are on the crystal's structure and ground state.", "Nearly all the compounds of Po from which the hull is built are copies of like elements' compounds, so a missing competing phase is likelier than usual.", "Without spin–orbit coupling, the gap in r²SCAN+rVV10 of a compound of Pb, Bi or Po can be far wider than the real one, as it is in PbTe and Bi₂Te₃.", "With spin–orbit coupling a gap in r²SCAN+rVV10 is usually too narrow, so it needn't be nearer the real one than the gap without.", "r²SCAN+rVV10 can choose the wrong magnetic order, or give one to a crystal that really has none."], "caution": "Some of these results are doubtful; see the notes after them.", "structure": {"cell": {"a": 3.842, "c": 6.533}, "sites": [["Cr", "1a", 0, 0, 0], ["Po", "1b", "1/3", "2/3", 0.2541], ["Br", "1c", "2/3", "1/3", 0.7728]], "relaxed_in": "r²SCAN+rVV10", "starting_structure": "a guess, made by putting other elements into another crystal's structure, with its cell estimated from like compounds, by learned potentials and a fit to DFT's volumes"}, "values": {"refractive_index_at_long_wavelengths": 2.9, "electronic_permittivity": 8.43, "refractive_index_at_589_nm": 4.02, "refractive_index_at_589_nm_by_polarisation": {"across c": 4.23, "along c": 3.58}, "birefringence_at_long_wavelengths": 0.381, "birefringence_at_589_nm": 0.657, "abbe_number": null, "onset_of_direct_absorption_at_1_per_μm_eV": 1.93, "onset_above_band_gap_eV": 1.57, "onset_of_direct_absorption_at_10_per_μm_eV": 2.07, "direct_absorption_at_589_nm_per_μm": 15, "efficiency_of_an_ideal_solar_cell_0.5_μm_thick_by_direct_absorption_percent": 1.4}, "ground_state": {"method": "r²SCAN+rVV10", "program": "dft", "energy_above_hull_meV_per_atom": 0, "magnetic_order": "ferromagnetic"}, "notes_on_the_results": {"notes": ["Spin–orbit coupling takes much of r²SCAN+rVV10's gap, so this spectrum, which lacks it, may be far from the real one.", "Every transition is moved up by 0.56 eV, which makes the least direct gap 1.93 eV, as in HSE06. The band gap in HSE06 is 0.36 eV, and without a phonon or the flip of a spin nothing is absorbed between the two.", "The transition across r²SCAN+rVV10's least direct gap, at a point near k = (0.04, 0.24, 0.31), is weak: its Kane energy 2|p|²/m is 0.60 eV, as a mean over polarisations (0.45 across c and 0.90 along c). The first transition at that point whose mean Kane energy is 1 eV or more lies 0.60 eV higher.", "Up to 9 eV, the mean ε₂, smoothed by 0.1 eV, has peaks of 11 at 3.4 eV, 5.4 at 6.2 eV and 5.4 at 7.8 eV.", "Light of 589 nm lies above the direct gap, so the index there is the real part of a complex one, which we haven't tested and which can change fast with the wavelength. The mean index doesn't rise from 656 nm to 486, where it is 3.62 and 3.58, so it has no Abbe number.", "Sunlight (AM1.5G) offers 67.5 mA/cm² above the band gap of 0.36 eV, of which a film 500 nm thick on a mirror, with no reflection at its front, absorbs 16.2 by direct transitions. With only the radiative loss of a perfect absorber with that gap, a film's efficiency would be 1.4%.", "In a magnet one shift for all transitions is crude, and those within an ion's own shell, which colour many such crystals, are missing. Local fields would lower the index and the absorption most for light polarised perpendicular to its layers. In our tests on four layered semiconductors, that index less the one within the layers was 0.2 to 0.6 too high, so a large birefringence may be half the real one, and a small one many times too small or of the wrong sign. With Po, spin–orbit coupling could lower the edge by anything from almost nothing to about 1.2 eV, and no value from this spectrum is corrected for that. If p, d or f levels of Po form a band edge, spin–orbit coupling mixes them, which can brighten a weak or forbidden transition, though not one that parity forbids."]}, "run_times": {"this_property": ["HSE06 single point with band energies, 2 runs (3 atoms, 144 k-points, bands at 3 k-points, spin-polarised): 29 to 50 s each on 16 vCPUs.", "PBEsol+U single point, 6 runs (3 atoms, 36 k-points, spin-polarised): 6 to 11 s each on 4 vCPUs (Intel Xeon), summing to 46 s.", "PBEsol+U search for the lowest filling of the orbitals (3 atoms, 36 k-points, spin-polarised, light settings): 5 s on 4 vCPUs (Intel Xeon).", "r²SCAN+rVV10 single point with independent-particle optics, 2 runs (3 atoms, 576 k-points, spin-polarised): 62 s (1 k-point for the optics, 11 empty bands) and 8.8 min (21 empty bands, k·p interpolation between the k-points) on 4 vCPUs (Intel Xeon).", "Together these used 64 vCPU-minutes."]}}